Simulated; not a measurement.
{"formula": "SrFe2F6", "space_group": "C2/m", "property": "refractive index and optical absorption", "method": {"name": "r²SCAN+U by independent particles, moved to HSE06's gap, without excitons, local fields, phonons or spin–orbit coupling", "program": "dft", "known_error": "We have no test on magnets, and in our tests on 54 other crystals with direct gaps over 1.2 eV, it missed the refractive index measured below the gap by 3% on average."}, "notes": ["In a magnet one shift for all transitions is crude, and those within an ion's own shell, which colour many such crystals, are missing.", "The onsets share the error of HSE06's gap. In our tests on 44 magnetic insulators of 3d metals, HSE06 missed the measured gap, mostly an edge of absorption, by 0.7 eV on average, and was usually too wide.", "The remaining notes are on the crystal's structure and ground state.", "In our tests on five chlorides and bromides, the gap in r²SCAN with a U was up to 1.5 eV too narrow. We have tested no fluoride, whose gap may be several eV too narrow.", "r²SCAN+U can choose the wrong magnetic order, or give one to a crystal that really has none."], "caution": "Some of these results are doubtful; see the notes after them.", "structure": {"cell": {"a": 10.502, "b": 4.144, "c": 7.421, "beta": 120.88}, "sites": [["Sr", "2a", 0, 0, 0], ["Fe", "4i", 0.1758, 0, 0.5911], ["F", "4i", 0.0166, 0, 0.6858], ["F", "4i", 0.2759, 0, 0.3984], ["F", "4i", 0.3495, 0, 0.8787]], "relaxed_in": "r²SCAN+U (U = 2.5 eV on Fe)", "starting_structure": "a calculated one from the Alexandria database"}, "values": {"refractive_index_at_long_wavelengths": 1.46, "electronic_permittivity": 2.14, "refractive_index_at_589_nm": 1.47, "refractive_index_at_589_nm_by_polarisation": {"at 8° from a": 1.46, "at 46° from b": 1.48, "at 44° from b": 1.48}, "birefringence_at_long_wavelengths": 0.014, "birefringence_at_589_nm": 0.014, "abbe_number": 68, "onset_of_direct_absorption_at_1_per_μm_eV": 6.12, "onset_above_band_gap_eV": 2.51, "onset_of_direct_absorption_at_10_per_μm_eV": 8.16, "direct_absorption_at_589_nm_per_μm": 0, "efficiency_of_an_ideal_solar_cell_0.5_μm_thick_by_direct_absorption_percent": 0.0}, "ground_state": {"method": "r²SCAN+U", "program": "dft", "energy_above_hull_meV_per_atom": 49, "magnetic_order": "antiferromagnetic"}, "notes_on_the_results": {"notes": ["Every transition is moved up by 0.64 eV, which makes the least direct gap 3.62 eV, as in HSE06. That is also its band gap, to within 0.02 eV.", "The transition across r²SCAN+U's least direct gap is forbidden or nearly so: its Kane energy 2|p|²/m is under 0.01 eV. No transition at that point up to 3.0 eV higher has a mean Kane energy of 1 eV.", "Direct absorption that is under 1 per μm, but can still matter in a thick piece, begins at the least direct gap of 3.62 eV.", "Some polarisation reaches 1 per μm at 4.31 eV, but from 5.07 to 5.97 eV none does, and only at 6.24 eV do they all. The first polarisation lies at 38° from a and the last at 23° from c, 63° apart. In between, the strongest absorption falls back to 0.08 per μm, at 4.84 eV.", "Up to 11 eV, the mean ε₂, smoothed by 0.1 eV, has peaks of 0.32 at 6.8 eV and 1.3 at 8.9 eV.", "A weaker band lies below the main absorption, and the onset at 1 per μm may be either's."]}, "run_times": {"this_property": ["HSE06 single point with band energies (18 atoms, 36 k-points, bands at 8 k-points, spin-polarised): 79 s on 16 vCPUs (AMD EPYC).", "r²SCAN+U single point with independent-particle optics (18 atoms, 144 k-points, 172 bands, k·p interpolation between the k-points, spin-polarised): 2.1 min on 16 vCPUs (AMD EPYC).", "r²SCAN+U single point with independent-particle optics (18 atoms, 144 k-points, 1 k-point for the optics, 60 empty bands, spin-polarised): 96 s on 16 vCPUs (AMD EPYC).", "Together these used 80 vCPU-minutes."]}}